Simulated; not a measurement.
{"formula": "Mg2NiSn2", "space_group": "C2/m", "property": "orbital make-up of the electronic states", "method": {"name": "r²SCAN, with Löwdin's projections of the states", "program": "our DFT code", "known_error": "In our tests on 61 crystals, our DFT code and VASP agreed within 0.05 eV on a centre and 1 point on a share nine times in ten, but another choice of orbitals often changes a share by 10 to 60% of itself, and typically moves a centre by 0.1 eV, or by 0.3 for an early metal's d and 0.7 for a metal's p."}, "notes": ["Our DFT code projects the states on free atoms' orbitals, made orthogonal by Löwdin's method, and our own script averages over energy, so counts and shares are approximate.", "A shell's centre is the mean energy of the middle 80% of its filled states, over all its element's atoms, and its marks are the means around their 10% and 90% points. Its count includes its share of the bonds, so a formally empty shell has one too.", "Energies are from the Fermi level, and states are counted down to −12 eV, or −17 for Sn 5s and Sn 5p. A shell may have gaps between its marks, so its centre is a mean and needn't be a level. Weight in a distant band can pull a mark far out, and the centre too.", "Densities of states are of both spins, and are converged to about 5%, except beside narrow peaks and in dips. Those at the Fermi level are averaged over about 0.1 eV, so beside a steep edge they take in its tail.", "The rest of the states lies in shells that aren't named, such as most elements' outer s, or in no orbital, as between the atoms. Most metals' empty p shells aren't projected on, so their neighbours' counts and shares take in part of that weight.", "These states are calculated without spin–orbit coupling, which would split Sn 5p.", "The remaining notes are on the crystal's structure and ground state.", "r²SCAN puts grey tin, the reference for Sn, about 0.1 eV per atom too far below white tin, the metal (against the real difference in Mehl et al., arXiv:2010.07168). So a metal's formation energy can be about 0.1 eV too high for each Sn atom, as our fit to measured intermetallics also finds, with a wide scatter. That changes its energy above the hull only where elemental Sn is a competing phase."], "values": {"filled_shells": {"Ni 3d": {"electrons_per_atom": 9.0, "centre_eV": -1.87, "lower_mark_eV": -2.9, "upper_mark_eV": -1.0}, "Sn 5s": {"electrons_per_atom": 1.6, "centre_eV": -7.63, "lower_mark_eV": -9.9, "upper_mark_eV": -2.9}, "Sn 5p": {"electrons_per_atom": 3.5, "centre_eV": -3.01, "lower_mark_eV": -6.4, "upper_mark_eV": -0.7}}, "states_at_the_fermi_level_per_eV_per_atom": 0.38, "mean_states_per_eV_per_atom_in_ranges_from_the_fermi_level": {"−1.5 to 0 eV": 0.57, "−0.3 to 0 eV": 0.42, "0 to 0.3 eV": 0.35, "0 to 1.5 eV": 0.3}, "shares_at_the_fermi_level_percent": {"Sn 5p": 51, "Ni 3d": 24, "Sn 5s": 4, "the rest": 20}, "states_at_the_fermi_level_per_eV_per_atom_of_its_element": {"Ni 3d": 0.46, "Sn 5s": 0.042, "Sn 5p": 0.48}}, "structure": {"cell": {"a": 9.829, "b": 4.209, "c": 10.855, "beta": 112.66}, "sites": [["Mg", "4i", -0.0195, 0, 0.3168], ["Mg", "4i", 0.1868, 0, 0.1441], ["Ni", "4i", 0.2977, 0, 0.6738], ["Sn", "4i", 0.3354, 0, 0.447], ["Sn", "4i", 0.4647, 0, 0.116]], "relaxed_in": "r²SCAN", "starting_structure": "a guess, made by putting other elements into a known structure and scaling its cell"}, "ground_state": {"method": "r²SCAN", "program": "our DFT code", "energy_above_hull_meV_per_atom": 81, "magnetic_order": "none"}, "notes_on_the_results": {"notes": ["Within 1.5 eV of the Fermi level the density of states, per eV and atom and averaged over about 0.1 eV, is highest (1.11) at the lower end of that range. Within 1.5 eV of the Fermi level it is lowest (0.23) at +0.70 eV."]}, "run_times": {"this_property": ["Our DFT code, r²SCAN single point with density of states (10 atoms, 10×10×10 k-mesh, 17×17×17 k-mesh for the density of states): 1.7 min on 16 vCPUs (AMD EPYC)."]}}